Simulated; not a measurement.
{"formula": "Ba4Bi3F17", "space_group": "P1", "property": "orbital make-up of the electronic states", "method": {"name": "r²SCAN, with Löwdin's projections of the states", "program": "our DFT code", "known_error": "In our tests on 61 crystals, our DFT code and VASP agreed within 0.05 eV on a centre and 1 point on a share nine times in ten, but another choice of orbitals often changes a share by 10 to 60% of itself, and typically moves a centre by 0.1 eV, or by 0.3 for an early metal's d and 0.7 for a metal's p."}, "notes": ["Our DFT code projects the states on free atoms' orbitals, made orthogonal by Löwdin's method, and our own script averages over energy, so counts and shares are approximate.", "A shell's centre is the mean energy of the middle 80% of its filled states, over all its element's atoms, and its marks are the means around their 10% and 90% points. Its count includes its share of the bonds, so a formally empty shell has one too.", "What a shell has below the lowest energy that is counted, as in the 2s bands of N, O and F, is left out, so its count can be short.", "Energies are from the valence-band top, and states are counted down to −12 eV, or −17 for Ba 5p and Bi 6s. A shell may have gaps between its marks, so its centre is a mean and needn't be a level. Weight in a distant band can pull a mark far out, and the centre too.", "The shares of the highest filled and the lowest empty state are means over any states that are degenerate with them. Those within 0.3 eV can differ, since a flatter band nearby can outweigh that state.", "The rest of the states lies in shells that aren't named, such as most elements' outer s, or in no orbital, as between the atoms. Most metals' empty p shells aren't projected on, so their neighbours' counts and shares take in part of that weight.", "The empty d shell of Ba is projected on for the shares, and not for the counts.", "The d shell of Ba is wide enough to take in part of the neighbours' states, so its weight in the filled states can be too high.", "These states are calculated without spin–orbit coupling, which would split Ba 5p and Bi 6p.", "The remaining notes are on the crystal's structure and ground state.", "Without spin–orbit coupling, the gap in r²SCAN of a compound of Pb, Bi or Po can be far wider than the real one, as it is in PbTe and Bi₂Te₃.", "With spin–orbit coupling a gap in r²SCAN is usually too narrow, so it needn't be nearer the real one than the gap without."], "caution": "The crystal's structure or ground state is in some doubt; see the notes after the results.", "structure": {"cell": {"a": 9.43, "b": 9.477, "c": 9.53, "alpha": 72.69, "beta": 72.76, "gamma": 72.93}, "sites": [["Ba", "1a", 0, 0, 0], ["Ba", "1a", 0.0394, 0.6259, 0.791], ["Ba", "1a", 0.1968, 0.9508, 0.3683], ["Ba", "1a", 0.2467, 0.5773, 0.1722], ["Ba", "1a", 0.3677, 0.2018, 0.9396], ["Ba", "1a", 0.4191, 0.8372, 0.7455], ["Ba", "1a", 0.5709, 0.1577, 0.3276], ["Ba", "1a", 0.6165, 0.7824, 0.1115], ["Bi", "1a", 0.1219, 0.2722, 0.5979], ["Bi", "1a", 0.4618, 0.5055, 0.5209], ["Bi", "1a", 0.6911, 0.425, 0.8978], ["Bi", "1a", 0.7808, 0.0663, 0.671], ["Bi", "1a", 0.8422, 0.7349, 0.4421], ["Bi", "1a", 0.9254, 0.3511, 0.2187], ["F", "1a", 0.0396, 0.0467, 0.6725], ["F", "1a", 0.0479, 0.8139, 0.2694], ["F", "1a", 0.0506, 0.5437, 0.5105], ["F", "1a", 0.0977, 0.1521, 0.1317], ["F", "1a", 0.1226, 0.2832, 0.3431], ["F", "1a", 0.1315, 0.4352, 0.0371], ["F", "1a", 0.171, 0.7472, 0.9208], ["F", "1a", 0.2314, 0.1038, 0.7955], ["F", "1a", 0.2624, 0.4039, 0.7012], ["F", "1a", 0.288, 0.7154, 0.6022], ["F", "1a", 0.3127, 0.8894, 0.0546], ["F", "1a", 0.3294, 0.0623, 0.5109], ["F", "1a", 0.3506, 0.3845, 0.413], ["F", "1a", 0.3827, 0.6791, 0.3189], ["F", "1a", 0.4477, 0.0321, 0.1936], ["F", "1a", 0.4831, 0.346, 0.0776], ["F", "1a", 0.5055, 0.4837, 0.7663], ["F", "1a", 0.5211, 0.6265, 0.9786], ["F", "1a", 0.5655, 0.2349, 0.6089], ["F", "1a", 0.573, 0.9713, 0.8394], ["F", "1a", 0.6019, 0.6942, 0.4552], ["F", "1a", 0.6511, 0.4371, 0.3142], ["F", "1a", 0.6645, 0.9348, 0.5453], ["F", "1a", 0.7065, 0.174, 0.8752], ["F", "1a", 0.7568, 0.6334, 0.7144], ["F", "1a", 0.7626, 0.9102, 0.233], ["F", "1a", 0.7983, 0.244, 0.1051], ["F", "1a", 0.8152, 0.535, 0.0157], ["F", "1a", 0.8529, 0.8692, 0.8865], ["F", "1a", 0.8638, 0.3084, 0.5902], ["F", "1a", 0.8667, 0.1338, 0.3947], ["F", "1a", 0.914, 0.5937, 0.2555], ["F", "1a", 0.9549, 0.8435, 0.5646], ["F", "1a", 0.9722, 0.3331, 0.8182]], "relaxed_in": "r²SCAN", "starting_structure": "a calculated one from the Materials Project"}, "values": {"filled_shells": {"Ba 5p": {"electrons_per_atom": 5.9, "centre_eV": -9.41, "lower_mark_eV": -9.6, "upper_mark_eV": -8.0}, "Bi 6s": {"electrons_per_atom": 1.9, "centre_eV": -6.99, "lower_mark_eV": -9.0, "upper_mark_eV": -0.3}, "Bi 6p": {"electrons_per_atom": 1.0, "centre_eV": -3.88, "lower_mark_eV": -4.5, "upper_mark_eV": -2.9}, "F 2p": {"electrons_per_atom": 5.7, "centre_eV": -2.34, "lower_mark_eV": -4.0, "upper_mark_eV": -1.2}}, "shares_within_0.3_eV_of_the_valence_band_top_percent": {"F 2p": 73, "Bi 6s": 25, "Bi 6p": 1, "the rest": 1}, "shares_within_0.3_eV_of_the_conduction_band_bottom_percent": {"Bi 6p": 69, "F 2p": 15, "Ba 5d": 6, "Bi 6s": 1, "the rest": 10}, "shares_of_the_highest_filled_state_percent": {"F 2p": 74, "Bi 6s": 24, "Bi 6p": 1, "the rest": 1}, "shares_of_the_lowest_empty_state_percent": {"Bi 6p": 68, "F 2p": 16, "Ba 5d": 6, "Bi 6s": 1, "the rest": 10}}, "ground_state": {"method": "r²SCAN", "program": "our DFT code", "energy_above_hull_meV_per_atom": 0, "magnetic_order": "none"}, "notes_on_the_results": {"notes": ["The highest energy at which Ba 5p holds most of the states is −9.15 eV, and the next band begins 0.10 eV above that.", "The remaining notes are on the crystal's structure and ground state.", "The ground state's band edges weren't searched for again with spin–orbit coupling, so its gap with that may be too wide."]}, "run_times": {"this_property": ["Our DFT code, r²SCAN single point with density of states, 2 runs (48 atoms, 3×3×3 k-mesh, 7×7×7 k-mesh for the density of states): 19 to 22 min each on 16 vCPUs (AMD EPYC).", "Of these, the runs added for the analysis of the shells (methods run: r²SCAN) used 5.0 vCPU-hours.", "Of these, the runs added for the analysis of the band edges (methods run: r²SCAN) used 5.8 vCPU-hours.", "A calculation may also rest on runs that weren't added for it."]}}